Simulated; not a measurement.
{"formula": "CsKSnI4", "space_group": "I4mm", "property": "Bader charges", "method": {"name": "r²SCAN+rVV10, with Bader's analysis of the density", "program": "our DFT code", "known_error": "In our tests on over 100 crystals, our DFT code's and VASP's mean charges of an element differed by 0.01 e in the median, and by about 0.3 e at most, in perchlorates, where our DFT code's match a calculation with all the electrons."}, "notes": ["Sites are numbered by element in the order of the structure's list, and are given only where an element's atoms differ by 0.05 e or more.", "A Bader charge is not an oxidation state: in a salt it's usually smaller, and in an alloy it also counts how the atoms share the space.", "Our own script averages the atoms' charges, and gives any maximum of the density on a bond between two like atoms of a non-metal or metalloid to those atoms.", "The values leave out spin–orbit coupling.", "The remaining notes are on the crystal's structure and ground state.", "With spin–orbit coupling a gap in r²SCAN+rVV10 is usually too narrow, so it needn't be nearer the real one than the gap without."], "caution": "The crystal's structure or ground state is in some doubt; see the notes after the results.", "values": {"mean_charges_e": {"Cs": 0.85, "K": 0.88, "Sn": 0.95, "I": -0.67}, "charges_of_unlike_sites_e": {"I1": -0.74, "I2": -0.7, "I3": -0.62}, "mean_basin_volumes_Å3": {"Cs": 43.0, "K": 26.7, "Sn": 23.3, "I": 56.8}}, "structure": {"cell": {"a": 6.089, "c": 18.473}, "sites": [["Cs", "2a", 0, 0, 0], ["K", "2a", 0, 0, 0.272], ["Sn", "2a", 0, 0, 0.6356], ["I", "2a", 0, 0, 0.4614], ["I", "2a", 0, 0, 0.8019], ["I", "4b", 0, 0.5, 0.1417]], "relaxed_in": "r²SCAN+rVV10", "starting_structure": "a calculated one from the Alexandria database"}, "ground_state": {"method": "r²SCAN+rVV10", "program": "our DFT code", "energy_above_hull_meV_per_atom": 75, "magnetic_order": "none"}, "notes_on_the_results": {"notes": ["The basins leave out 6% of the cell, where the density is under 0.001 electrons per bohr³.", "The remaining notes are on the crystal's structure and ground state.", "At its size, the gap in r²SCAN+rVV10 is typically 20 to 40% too narrow, by our tests, and can be under half the real one."]}, "run_times": {"this_property": ["Our DFT code, r²SCAN+rVV10 single point with Bader charges (7 atoms, 147 k-points): 46 s on 4 vCPUs (Intel Xeon)."]}}